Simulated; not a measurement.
{"property": "capture of carriers at a defect's level", "host": "α-Al₂O₃", "formula": "Al2O3", "space_group": "R-3c", "defect": "C on a site of Al next to Cl on a site of O", "symbol": "C_Al–Cl_O", "level": "(+2/+1)", "method": "Every value is calculated by DFT, and not measured, in our plane-wave PAW DFT code. Each is under its method's name: the screened hybrid HSE06; DD-r²SCAN, which is r²SCAN with a share of 1/ε∞ = 0.322 of unscreened exact exchange; the middle-range hybrid HISS; or plain r²SCAN, whose gap is too narrow. The cell has 190 sites, on r²SCAN's lattice, with one mean-value k-point and smooth cutoffs centred on 510 eV (HSE06 and HISS) and 540 eV (DD-r²SCAN and r²SCAN). Each charge's start came from a search of many sites, shapes and spins in r²SCAN and HSE06, on an earlier build. HSE06 relaxed those starts. To find two states that a downhill path joins, one charge's structure is then given the other charge and relaxed. Each method relaxed both states at those spins, and followed each along the line through the minima, with closed shells kept unpolarised. Lower electronic states were searched for at both minima's structures, and not at the other points. The points take a looser SCF tolerance than the default, which moved a test's energy by under 0.2 meV. Where the carrier leaves its orbital on the defect, the difference of the two curves is extended as a straight line. Levels have Kumagai and Oba's correction (Phys. Rev. B 89, 195205), and count from that method's own band edges. The ions beyond the cell are added, as a second vibration that a point charge displaces, to the relaxation energies, Huang–Rhys factors, light, barriers and cross-sections. Cross-sections follow Alkauskas, Yan and Van de Walle (Phys. Rev. B 90, 075202), on each method's anharmonic curves. All take HSE06's electron–phonon coupling with the bands within 26 meV of the edge, uncorrected for the cell's charge, and a point charge's Sommerfeld factor at HSE06's harmonic mean mass. That analysis is by our own code. There is no spin–orbit coupling, dispersion term, vibrational entropy or narrowing of the gap by vibrations.", "lab_check": {"result": "This kind missed most of the marks that were set before it was compared with measurements. Only its levels passed. The figures are HSE06's, mostly for Si, Ge and GaN, and no gate oxide or silicon nitride was checked.", "levels": "Passed in HSE06 and DD-r²SCAN, and missed in the other two. 55 of 57 were found, and missed by 0.13 eV on average (10% of the gap), and by up to 0.67. DD-r²SCAN's missed by 0.13, HISS's by 0.18 and r²SCAN's by 0.28. Differences within a host missed by 0.14 eV, which is 90% of their mean size, though those over 0.2 eV had the right sign in 93% of pairs. The only three in oxides (Ga₂O₃ and ZnO) were all about 0.4 eV too shallow (34 to 71% of their depth). HSE06's gaps of GaN and AlN are 8% too narrow, and the other hybrids' 5 to 16% too wide. Oxides' gaps may be further off.", "relaxation_energies": "Missed. 20 were too large by 0.17 eV on average (53% of the measured mean), as an offset and not a factor, and the other hybrids' were larger still. In GaN about 0.07 eV of that comes from how the measured ones are defined. Changes within a host were good to 28%, and those over 0.1 eV had the right sign in 96% of pairs. Ten phonon energies were 37% too low, largely as they leave out the ions beyond the cell.", "light": "Missed. All 16 energies were too low, by 0.45 eV on average (17%; DD-r²SCAN's missed by 12% and HISS's by 11%) and by up to 1.3 in ZnO, though changes over 0.2 eV within a host all had the right sign. Ten widths in GaN were within 11% on average, but their order was unreliable.", "cross_sections": "Missed badly. 30 of 44 got a value. The 16 that release under three times their relaxation energy were off by a median factor of 10, and by up to 10⁵. The other 14 were off by a median factor of about 6,000, and by up to 10¹⁰ or more, nearly all too low, as were all 7 at attractive centres.", "barriers": "Missed. The cross-sections' own had a value for only 11, which missed by 0.02 eV on average, or as much as their size. Of the 16 classical barriers on the curves, 8 were under 0.1 eV, and the rest were 0.12 to 2.3 eV. So a high barrier or a small cross-section here doesn't show that the real capture is slow."}, "known_error": "A random sample, of 69 levels of 25 defects, was repeated in HSE06 in a cell about twice as large, at one k-point. In gaps over 2 eV the levels moved by 0.3% of the gap on average, the relaxation energies by 1.5% of their mean and the barriers by 5% of theirs. In narrower gaps those were 1.3%, 7% and 27%, the last mostly in a few cases. Cross-sections typically moved under twofold, but at worst by over 10⁵ (in Ge). By the later, fuller set of those repeats, about one in nine distances between the minima, and one in seven Huang–Rhys factors, moved by 10% or more. Searching 26 crossings in all coordinates changed their barriers by about 20% of their mean, and lowered 5 by over 0.1 eV. In a small cell, VASP's HSE06 repeated 172 sums of the two relaxation energies to 0.3% of their mean in the wider gaps, and to 0.5% in the narrower. In one more it ended in another electronic state, and was 55% higher. A barrier that rests on an extended curve is rough. Searching 61 defects again, with three times the random moves, found a lower state at 7 of their 183 stable charges (4%).", "definitions": "Q is the mass-weighted distance along the straight line from the higher charge's minimum (x = 0) to the lower's (x = 1). A charge's relaxation energy is its energy at the other's structure above its own minimum. Its phonon energy is from the cell's curvature along Q about that minimum, and its Huang–Rhys factor counts the phonons in its relaxation. A barrier on the curves is the least classical energy at which the two states meet, with the carrier at its band's edge. Tunnelling or a crossing off the line can make a real activation energy far lower, and a repulsive centre's field adds to it. Marcus's is (released − λ)²/4λ, for the mean relaxation energy λ, where the two are within twofold. A capture is inverted if it releases more than the final charge's relaxation energy. Light's energies are vertical ones, between the level and that band's edge. They're given where they lie in the gap and both charges keep the carrier on the defect, and don't show that it glows. A width is at half height, for a Gaussian. It takes one vibration along the line for all those in the cell, and so is narrower than they would give wherever soft and stiff ones both take part. A cross-section is for direct capture by many phonons alone, into one final structure, and is the coefficient over √(3kT/m), with the density-of-states mass. It leaves out capture through excited or hydrogen-like states, other vibrations, Auger capture and light, so a real one can be far larger. The carrier is taken to be in its band, though many oxides trap holes by themselves. A host's atom between the sites, with an empty site beside it, has sometimes just swung aside by about 1 Å, with its bonds whole. A small v is a vacancy.", "notes_with_values_in_HSE06_unless_they_name_another_method": ["Some of these results are doubtful; see the notes after them."], "band_gap_eV": {"HSE06": 8.11, "DD-r²SCAN": 10.15, "HISS": 9.45, "r²SCAN": 7.15}, "level_above_valence_band_eV": {"HSE06": 3.77, "DD-r²SCAN": 4.72, "HISS": 4.35, "r²SCAN": 2.81}, "distance_between_the_minima_u½Å": {"HSE06": 1.69, "DD-r²SCAN": 1.71, "HISS": 1.68, "r²SCAN": 1.69}, "longest_move_of_an_atom_Å": {"HSE06": 0.27, "DD-r²SCAN": 0.27, "HISS": 0.26, "r²SCAN": 0.27}, "part_of_each_relaxation_energy_from_ions_beyond_the_cell_eV": 0.39, "states": [{"charge": 2, "net_spin_μB": 0, "structure_in_HSE06": "One Cl lies on a 4-fold site of O, with 3 Al at 2.14 to 2.29 Å, 1 C at 2.62 Å and 8 O at 2.67 to 2.76 Å. One C lies between the sites, with 3 O at 1.26 to 1.31 Å. A 6-fold site of Al is empty, 1.61 Å from the Cl and 1.11 Å from the C. Those two atoms are 2.62 Å apart. Only an atom's twelve nearest neighbours are counted, and others may be as near as the last.", "relaxation_energy_eV": {"HSE06": 1.92, "DD-r²SCAN": 2.11, "HISS": 2.08, "r²SCAN": 1.79}, "phonon_energy_meV": {"HSE06": 70, "DD-r²SCAN": 73, "HISS": 74, "r²SCAN": 69}, "Huang_Rhys_factor": {"HSE06": 25.0, "DD-r²SCAN": 27.0, "HISS": 27.0, "r²SCAN": 24.0}}, {"charge": 1, "net_spin_μB": 1, "structure_in_HSE06": "One Cl lies on a 4-fold site of O, with 3 Al at 2.13 to 2.27 Å, 1 C at 2.39 Å and 8 O at 2.67 to 2.76 Å. One C lies 0.84 Å from a 6-fold site of Al, with 3 O at 1.35 to 1.40 Å. Those two atoms are 2.39 Å apart. Only an atom's twelve nearest neighbours are counted, and others may be as near as the last.", "relaxation_energy_eV": {"HSE06": 2.08, "DD-r²SCAN": 2.25, "HISS": 2.2, "r²SCAN": 2.07}, "phonon_energy_meV": {"HSE06": 74, "DD-r²SCAN": 77, "HISS": 77, "r²SCAN": 73}, "Huang_Rhys_factor": {"HSE06": 26.0, "DD-r²SCAN": 28.0, "HISS": 27.0, "r²SCAN": 26.0}}], "electron_capture": {"reaction": "C_Al–Cl_O(+2) + e⁻ → C_Al–Cl_O(+1)", "centre": "attractive", "energy_released_eV": {"HSE06": 4.34, "DD-r²SCAN": 5.43, "HISS": 5.09, "r²SCAN": 4.34}, "Marcus's_barrier_eV": {"HSE06": 0.69, "DD-r²SCAN": 1.22, "HISS": 1.02, "r²SCAN": 0.76}, "emitted_light_eV": {"HSE06": 2.26, "DD-r²SCAN": 3.19, "HISS": 2.89, "r²SCAN": 2.27}, "its_width_at_0_K_eV": {"HSE06": 0.87, "DD-r²SCAN": 0.91, "HISS": 0.9, "r²SCAN": 0.88}, "absorbed_light_that_frees_the_carrier_eV": {"HSE06": 6.26, "DD-r²SCAN": 7.54, "HISS": 7.17, "r²SCAN": 6.13}, "doubts_on_the_cross_section": "An attractive centre often captures much faster through its hydrogen-like states.", "direct_multiphonon_cross_section_at_300_K_cm²": {"HSE06": 2.7e-19, "DD-r²SCAN": 2.4e-24, "HISS": 1.8e-22, "r²SCAN": 2.7e-19}, "its_range_among_the_hybrids_in_decades": 5.1, "in_HSE06": {"coupling_eV_per_u½Å": 0.097, "coupling_taken_at": "C_Al–Cl_O(+1)", "Sommerfeld_factor_at_300_K": 20.0, "coefficient_at_300_K_cm³_per_s": 5.1e-12, "cross_section_cm²": {"150 K": 2.9e-19, "450 K": 5.9e-19}, "its_activation_energy_near_300_K_eV": 0.03}}, "hole_capture": {"reaction": "C_Al–Cl_O(+1) + h⁺ → C_Al–Cl_O(+2)", "centre": "repulsive", "energy_released_eV": {"HSE06": 3.77, "DD-r²SCAN": 4.72, "HISS": 4.35, "r²SCAN": 2.81}, "Marcus's_barrier_eV": {"HSE06": 0.39, "DD-r²SCAN": 0.74, "HISS": 0.57, "r²SCAN": 0.1}, "emitted_light_eV": {"HSE06": 1.85, "DD-r²SCAN": 2.61, "HISS": 2.27, "r²SCAN": 1.02}, "its_width_at_0_K_eV": {"HSE06": 0.81, "DD-r²SCAN": 0.86, "HISS": 0.87, "r²SCAN": 0.76}, "absorbed_light_that_frees_the_carrier_eV": {"HSE06": 5.85, "DD-r²SCAN": 6.96, "HISS": 6.55, "r²SCAN": 4.88}, "doubts_on_the_cross_section": "With the coupling at C_Al–Cl_O(+1) instead, HSE06 gives under 1e-24 cm².", "direct_multiphonon_cross_section_at_300_K_cm²": {"HSE06": 3.3e-23, "DD-r²SCAN": "under 1e-24", "HISS": 1.1e-24, "r²SCAN": 3.5e-20}, "in_HSE06": {"coupling_eV_per_u½Å": 0.015, "coupling_taken_at": "C_Al–Cl_O(+2)", "Sommerfeld_factor_at_300_K": 0.0013, "coefficient_at_300_K_cm³_per_s": 2.6e-16, "cross_section_cm²": {"150 K": 2.9e-24, "450 K": 1.9e-22}, "its_activation_energy_near_300_K_eV": 0.1}}, "agreement_between_methods": {"the_level_lies": {"in the gap's lower half": "HSE06, DD-r²SCAN, HISS and r²SCAN"}, "the_lower_barrier_on_the_curves_is": {"the hole's": "HSE06, DD-r²SCAN, HISS and r²SCAN"}, "the_electron's_capture_is": {"inverted": "HSE06, DD-r²SCAN, HISS and r²SCAN"}, "the_hole's_capture_is": {"inverted": "HSE06, DD-r²SCAN, HISS and r²SCAN"}, "range_of_λ_among_the_hybrids_as_percent_of_its_mean": 8}, "atoms_in_HSE06": {"orbital_that_takes_the_carrier": "By Löwdin's projections at x = 0.5 and one k-point, which can make like atoms differ, it has 59% on C1 (mostly p), 8% on O1 (mostly p), 8% on O2 (mostly p) and 8% on O3 (mostly p), and 0% on the half of the atoms that is furthest from the defect.", "bonds_and_near_distances_that_change_most_Å_from_+2_to_+1": ["Al8–O2 2.393 → 2.180", "O2–Al7 2.186 → 2.041", "O2–C1 1.284 → 1.397", "O3–C1 1.308 → 1.404", "Al5–O1 1.964 → 1.868", "O3–Al6 2.260 → 2.167"], "columns": "atom | place at x = 0, in Å from the defect's middle | move to x = 1, in Å | moments at x = 0 and 1, in μB | Bader charges likewise", "nearest_atoms": ["Cl1 | 0.64 -1.16 -0.47 | 0.01 -0.02 -0.01 | 0.00 0.07 | -0.87 -0.86", "C1 | -0.56 1.08 0.19 | 0.11 -0.25 0.02 | 0.00 0.55 | 2.40 1.67", "O2 | -1.52 0.44 -0.37 | -0.09 -0.02 -0.09 | 0.00 0.07 | -1.41 -1.44", "O3 | -0.84 1.43 1.42 | -0.02 -0.04 0.02 | 0.00 0.08 | -1.44 -1.46", "Al1 | 2.50 -1.29 -1.52 | 0.01 0.00 -0.01 | 0.00 0.01 | 2.57 2.57", "O4 | 1.46 0.11 1.77 | 0.01 -0.01 0.00 | 0.00 0.01 | -1.69 -1.69", "O5 | -0.84 -1.27 1.78 | -0.01 -0.02 0.00 | 0.00 0.01 | -1.70 -1.69", "Al2 | -0.17 -2.69 0.93 | 0.00 -0.01 -0.01 | 0.00 0.00 | 2.58 2.58", "Al3 | -0.08 -2.75 -1.94 | 0.00 0.00 0.00 | 0.00 0.01 | 2.58 2.58", "Al4 | -2.72 1.54 0.79 | 0.09 -0.01 -0.03 | 0.00 0.01 | 2.58 2.58", "Al5 | -0.16 2.97 -1.52 | 0.01 -0.04 0.06 | 0.00 0.01 | 2.59 2.59", "Al6 | -0.02 -0.05 2.91 | -0.02 0.03 -0.06 | 0.00 0.01 | 2.59 2.59", "Al7 | -2.51 1.55 -1.98 | 0.03 -0.01 0.05 | 0.00 0.01 | 2.59 2.59", "Al8 | -2.50 -1.44 -1.49 | 0.05 0.09 0.07 | 0.00 0.01 | 2.58 2.59"]}, "curves_in_HSE06": {"columns": "x | Q in u½Å | the cell's energy in eV above its own minimum, of C_Al–Cl_O(+2) | of C_Al–Cl_O(+1). Brackets mark a point that the curve leaves out, as one charge's electrons are changing their state there or before it, and a dash one that wasn't obtained.", "points": ["-1.25 | -2.12 | 2.591 | (6.355)", "-0.91 | -1.54 | 1.393 | 4.904", "-0.59 | -1.00 | 0.598 | 3.689", "-0.29 | -0.49 | 0.144 | 2.622", "0.00 | 0.00 | 0.000 | 1.689", "0.25 | 0.42 | 0.105 | 0.998", "0.50 | 0.85 | 0.409 | 0.459", "0.75 | 1.27 | 0.892 | 0.117", "1.00 | 1.69 | 1.522 | 0.000", "1.27 | 2.16 | 2.347 | 0.141", "1.57 | 2.65 | 3.355 | 0.592", "1.88 | 3.18 | 4.566 | 1.382", "2.23 | 3.77 | 6.066 | 2.574"]}, "host_crystal": {"primitive_cell_Å": ["-4.7596 0.0000 0.0000", "2.3798 -4.1219 0.0000", "-2.3798 1.3740 4.3321"], "supercell_matrix": [[-2, -3, -1], [0, 2, -1], [3, 0, -1]], "nearest_image_Å": 12.7, "means_over_directions_in_r²SCAN": {"optical_permittivity": 3.1, "static_permittivity": 10.1, "mean_longitudinal_optical_phonon_meV": 108}, "masses_of_one_band_and_valley_in_HSE06": {"electron": {"density_of_states": 0.38, "harmonic_mean": 0.38}, "hole": {"density_of_states": 2.1, "harmonic_mean": 0.9}}}, "notes_on_the_results": {"notes_with_values_in_HSE06_unless_they_name_another_method": ["This C_Al–Cl_O(+2) lies 0.33 eV above the lowest that was found at that charge, and so is metastable. The level between the two charges' lowest states is at 4.10 eV from the valence band's edge.", "In C_Al–Cl_O(+2), C has left its site."]}, "run_times": ["HSE06 relaxation and search for lower electronic states in our DFT code, 4 runs (190 atoms): 20 to 29 s each on one H100.", "HSE06 in our DFT code: both charges' relaxations, the points of both curves, and the searches for lower electronic states (190 atoms): 143 s on one H100.", "HSE06 relaxation of the perfect supercell, and band edges in the primitive cell, in our DFT code (190 atoms): 22 s on one H200.", "HSE06 electron–phonon couplings with the band edges in our DFT code (190 atoms): 111 s on one H100.", "DD-r²SCAN in our DFT code: both charges' relaxations, the points of both curves, and the searches for lower electronic states (190 atoms): 180 s on one H100.", "DD-r²SCAN relaxation of the perfect supercell, and band edges in the primitive cell, in our DFT code (190 atoms): 14 s on one H200.", "HISS in our DFT code: both charges' relaxations, the points of both curves, and the searches for lower electronic states (190 atoms): 191 s on one H100.", "HISS relaxation of the perfect supercell, and band edges in the primitive cell, in our DFT code (190 atoms): 28 s on one H200.", "r²SCAN in our DFT code: both charges' relaxations, the points of both curves, and the searches for lower electronic states (190 atoms): 631 s on 32 vCPUs (AMD EPYC 9755).", "r²SCAN relaxation of the perfect supercell, and band edges in the primitive cell, in our DFT code (190 atoms): 12 s on 32 vCPUs (AMD EPYC)."]}